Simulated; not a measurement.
{"formula": "Mg2Cd3Se5", "space_group": "I-4m2", "property": "point defect", "of": {"defect": "Mg vacancy"}, "method": {"name": "HSE06 supercell at one k-point, with the atoms held where r²SCAN+rVV10 left them after a search in PBEsol, and corrected for its size", "program": "VASP 6.6.1, with our DFT code for the band gap and the permittivities, and pydefect 0.10.1 for the correction", "known_error": "This sort of defect wasn't checked systematically, but donors' levels deeper than 0.1 eV were 0.3 eV from measured ones on average, and anion vacancies' 0.5 eV; it binds localised holes less deeply than our study in r²SCAN, by up to 2 eV in the widest gaps."}, "notes": ["Charges from +4 to −2 were calculated, in a supercell of 50 atoms whose images lie 9.6 Å apart. There, at one mean-value k-point, away from Γ, VASP relaxed 48 defect structures with PBEsol, and then, with r²SCAN+rVV10, the best at each charge that the defect held. A relaxation stops, often at its first step in the second functional, once it is predicted to gain under 4 meV more in the first or 8 meV in the second, and that gain is counted. One that runs out of steps may have up to 50 meV left. The size correction (after Kumagai and Oba) uses a static permittivity of 8.2 to 8.4 by axis.", "At a charge of 0 or above, the vacancy's holes can bond the anions around it in many ways. So further starting structures brought those anions together, or moved one towards the empty site. The most promising new structures, if any, were also relaxed in r²SCAN+rVV10, and count where it finds them clearly lower. A still lower one isn't ruled out.", "The remaining notes are on the crystal's structure and ground state.", "The gap in r²SCAN+rVV10 is typically 20 to 30% too narrow, by our tests."], "caution": "Some of these results are doubtful; see the notes after them.", "values": {"host_band_gap_eV": 2.25, "stable_charges": [2, 0, -2], "further_charges_may_be_stable": true, "transition_levels": [{"charges": "+2/0", "above_valence_band_eV": 0.72, "below_conduction_band_eV": 1.53}, {"charges": "0/-2", "above_valence_band_eV": 0.99, "below_conduction_band_eV": 1.26}]}, "structure": {"cell": {"a": 4.272, "c": 30.034}, "sites": [["Mg", "4e", 0, 0, 0.4008], ["Cd", "2a", 0, 0, 0], ["Cd", "4e", 0, 0, 0.1984], ["Se", "2c", 0, 0.5, 0.25], ["Se", "4f", 0, 0.5, 0.0518], ["Se", "4f", 0, 0.5, 0.6466]], "relaxed_in": "r²SCAN+rVV10", "starting_structure": "a calculated one, made by putting other elements into a structure from the Materials Project or the Crystallography Open Database and relaxing it with the learned potential PET-OMat"}, "ground_state": {"method": "r²SCAN+rVV10", "program": "our DFT code", "energy_above_hull_meV_per_atom": 12, "magnetic_order": "none"}, "notes_on_the_results": {"notes": ["VASP then ran HSE06 on seven of the defect's structures and on the perfect cell, with the atoms held. Those are the states that were stable in r²SCAN or might become so, and the hybrid hasn't tested any other charge. The valence-band top is the perfect cell's highest level, moved by r²SCAN's step from its k-point to the true top, and the gap of 2.3 eV is HSE06's by our DFT code.", "As the Fermi level rises through the gap, the defect's charge goes from +2 to 0, then −2. (+2/0) lies 0.72 eV above the valence-band top and 1.53 eV below the conduction-band bottom. It takes more than one electron at once (negative U), and there the charge +1 lies 0.30 eV higher. (0/−2) lies 0.99 eV above the valence-band top and 1.26 eV below the conduction-band bottom. It takes more than one electron at once, but there the charge −1 lies 0.09 eV higher, so near that a negative U isn't shown.", "Counting from the valence-band top, the study from r²SCAN+rVV10's energies, in the same gap, has (+2/−1) unsettled at 0.55 eV; (−1/−2) at 1.24 eV. That study's energy at a charge of −1 isn't plain r²SCAN's, whose self-interaction tends to spread a carrier. The trapped hole's energy is taken from its orbital, as calculated in the same structure without that carrier.", "At a charge of −2, its 4 nearest Se (at first 2.57 Å away) move about 0.15 Å inwards. At a charge of 0, its 4 nearest Se (at first 2.57 Å away) move by 0.2 to 0.6 Å inwards, and two Se have formed a bond of 2.43 Å. At a charge of +2, one Se atom nearby moves 3.2 Å, into the empty site, and then has 3 Se at 2.59 Å.", "With self-interaction taken out, the study in r²SCAN traps a hole 1.24 eV from the valence-band top, at a charge of −1. Methods can differ by half an eV or more on such a carrier, even on one structure.", "At a charge of +2 it has in effect become Se on Mg's site beside a vacancy of Se. No barrier to that change was calculated, so a plain vacancy may persist, with other levels. Only the nearest neighbours are listed, so longer bonds may be left out."]}, "run_times": {"this_property": ["Our DFT code, r²SCAN single point, 2 runs (10 atoms): 13 s (49 k-points) and 19 s (144 k-points) on 4 vCPUs (AMD EPYC).", "Our DFT code, r²SCAN single point with band energies, 2 runs (10 atoms, 49 k-points): 12 s (bands at 3 k-points) and 20 s (bands at 33 k-points) on 4 vCPUs (AMD EPYC).", "Our DFT code, HSE06 single point (10 atoms, 49 k-points): 53 s on 16 vCPUs (AMD EPYC).", "Our DFT code, r²SCAN single point with band energies (10 atoms, 81 k-points, bands at 4 k-points): 10 s on 4 vCPUs (Intel Xeon 6975P-C).", "Our DFT code, r²SCAN DFPT Γ-point phonons, permittivity and Born charges with their ground state (10 atoms, 81 k-points, further k-points of its own for the field's response): 3.2 min on 4 vCPUs (Intel Xeon 6975P-C).", "pydefect, finite-size charge corrections, 57 runs: 2 to 3 s each on 4 vCPUs (AMD EPYC), summing to 2.0 min.", "Its runs, timed or not, include those on the perfect crystal, and the semilocal search for the defect's structures."]}}